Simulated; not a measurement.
{"formula": "Ba5Ga4Te4S7", "space_group": "Imm2", "property": "piezoelectric response", "method": {"name": "r²SCAN+rVV10, from the Berry phases and stresses of strained cells, the Born charges and the vibrations at Γ, at 0 K, with the response to a field in r²SCAN", "program": "dft", "known_error": "In our tests of r²SCAN on three crystals like wurtzite, d₃₃ was 2 to 20% from the measured one, and a soft crystal's coefficients, or those whose electrons' and atoms' parts largely cancel, can be much further off."}, "notes": ["The coefficients are the independent ones of one domain, in Voigt's notation, with x along a and y in the plane of a and b. e is for a held strain, and d for a free crystal. Both change sign in the inverted crystal.", "The values leave out spin–orbit coupling.", "The remaining notes are on the crystal's structure and ground state.", "The gap in r²SCAN+rVV10 is typically 20 to 30% too narrow, by our tests."], "structure": {"cell": {"a": 4.27, "b": 39.078, "c": 7.059}, "sites": [["Ba", "2a", 0, 0, 0], ["Ba", "4d", 0, 0.1123, 0.1561], ["Ba", "4d", 0, 0.1909, 0.6499], ["Ga", "4d", 0, 0.3083, 0.6451], ["Ga", "4d", 0, 0.4483, 0.012], ["Te", "4d", 0, 0.0841, 0.6527], ["Te", "4d", 0, 0.2329, 0.1396], ["S", "2b", 0, 0.5, 0.1639], ["S", "4d", 0, 0.3432, 0.8953], ["S", "4d", 0, 0.3448, 0.4012], ["S", "4d", 0, 0.4485, 0.6913]], "relaxed_in": "r²SCAN+rVV10", "starting_structure": "a guess, made by putting other elements into another crystal's structure, and relaxing or resizing it with learned potentials"}, "values": {"largest_longitudinal_e_C_per_m2": 0.24, "largest_longitudinal_d_pC_per_N": 8.8, "largest_shear_d_pC_per_N": 21.3, "size_of_hydrostatic_d_pC_per_N": 1.1, "largest_longitudinal_g_mV_m_per_N": 82.5, "largest_thickness_coupling_k2_percent": 1.0, "largest_shear_thickness_coupling_k2_percent": 4.3, "largest_clamped_film_e31f_C_per_m2": 0.26, "largest_harvesting_figure_GPa": 0.65, "e_C_per_m2": {"e15": -0.1, "e24": 0.2, "e31": -0.15, "e32": -0.03, "e33": 0.24}, "d_pC_per_N": {"d15": -4.7, "d24": 21.3, "d31": -2.5, "d32": -2.0, "d33": 5.5}, "elastic_constants_GPa": {"C11": 84.7, "C12": 30.6, "C13": 22.2, "C22": 52.0, "C23": 27.3, "C33": 62.6, "C44": 9.6, "C55": 21.0, "C66": 30.4}}, "ground_state": {"method": "r²SCAN+rVV10", "program": "dft", "energy_above_hull_meV_per_atom": 0, "magnetic_order": "none"}, "notes_on_the_results": {"notes": ["The longitudinal e is largest in size along (x, y, z) = (0.00, 0.35, 0.94), at +0.24 C/m². Of that, +0.13 comes from the electrons with the atoms held, and +0.11 from the atoms' shifts, to which the vibration at 29 cm⁻¹ (72% Te and 12% Ba, by kinetic energy) gives +0.11.", "A plate's most nearly longitudinal thickness vibration has a coupling k² of up to 1.0%, with the plate's normal along (x, y, z) = (0.00, 0.61, 0.80). Along it, the static permittivity with the cell held is 12.0, and the stiffness against stretching is 54 GPa. A shear thickness vibration's k² is up to 4.3%, with the normal along b. Its motion is along (x, y, z) = (0.00, 0.00, 1.00), with an e of 0.20 C/m² in size and a stiffness at zero field of 9.6 GPa. The static permittivity along that normal is 11.0.", "In a film that its substrate holds in the plane, the transverse coefficient e₃₁,f, which is the charge on its faces for a stretch in the plane, is up to 0.26 C/m² in size, with the film's normal along (x, y, z) = (0.32, 0.84, 0.44). With that normal, e₃₁,f is −0.26 C/m² for a stretch along (x, y, z) = (0.48, −0.55, 0.68), against −0.02 for one across that. Of the −0.26, +0.14 comes from the electrons with the atoms held, and −0.40 from the atoms' shifts. The harvesting figure e₃₁,f²/ε is up to 0.65 GPa, with the normal along (x, y, z) = (0.32, 0.84, 0.43), where the film's relative permittivity is 11.7.", "In size, the largest longitudinal d is 8.8 pC/N, along (x, y, z) = (0.00, 0.73, 0.68). The largest voltage coefficient g of a plate with electrodes on its faces, which is d over the free crystal's permittivity, both along its normal, is 82.5 mV m/N, along (x, y, z) = (0.00, 0.75, 0.66). The largest shear coefficient of any cut is 21.3 pC/N in size, with the field along b, and the shear in a plane that contains the field. The hydrostatic coefficient, which is the polarisation that an equal pressure on all sides gives, is 1.1 pC/N in size. For a field along the polar axis, in whichever sense gives the larger result, the least of the three principal strain coefficients is −2.5 pC/N."]}, "run_times": {"this_property": ["r²SCAN+rVV10 finite-difference Γ-point phonons with their ground state (20 atoms, 64 k-points): 14 min on 16 vCPUs (Intel Xeon).", "r²SCAN DFPT permittivity and Born charges with their ground state (20 atoms, 64 k-points, 432-point k-mesh for the density and further k-points of its own for the field's response): 4.3 min on 16 vCPUs (Intel Xeon).", "r²SCAN+rVV10 single point with Berry-phase polarisation, 7 runs (20 atoms, 500 k-points): 1.9 to 3.9 min each on 16 vCPUs (Intel Xeon), summing to 19 min.", "Together these used 9.9 vCPU-hours."]}}